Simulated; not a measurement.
{"formula": "K2SnO2", "space_group": "P2_12_12_1", "property": "Seebeck coefficient against doping and temperature", "of": {"carriers": "holes"}, "method": {"name": "Boltzmann equation at a constant relaxation time, on HSE06's bands with spin–orbit coupling, as our own script fitted them to its levels and r²SCAN's", "program": "The DFT code and BoltzTraP2 26.3.1", "known_error": "In our only tests with gaps over 1 eV in r²SCAN, on three oxides and TiCoSb, whose gaps reach 2.2 eV, it fell short of all 14 measured coefficients, typically by a third. Our checks add no k-points between the lines that a note describes, so a value can occasionally be off by several times what they show, above all where many bands cross near an edge, as in a supercell."}, "notes": ["Each mass is that of one parabolic band with as many holes and the same conductivity or Seebeck coefficient.", "The values without an axis are for grains of all orientations side by side.", "While one sign of carrier conducts, the coefficient depends on how the relaxation time changes with energy, and not on its length. The second set of values has scattering in proportion to the density of states, which in doped crystals missed measurements by more, nearly always falling short, and sometimes had the wrong sign.", "The highest power factor is sought among the dopings of 10¹⁷ to 10²¹ per cm³ that give the coefficient the carriers' own sign, and leave the Fermi level within 0.5 eV of the gap.", "Doping only moves the Fermi level in the static crystal's bands, which is crude at 10²¹ per cm³. Phonon drag and polarons are left out, and whether the crystal can be so doped or so heated isn't calculated.", "The remaining notes are on the crystal's structure and ground state.", "The gap in r²SCAN is typically 20 to 30% too narrow, by our tests."], "values": {"net_doping_per_cm3": [1e+18, 1e+19, 1e+20, 1e+21], "seebeck_coefficient_microvolt_per_K": {"300 K": [568, 370, 184, 55], "600 K": [661, 463, 269, 102], "900 K": [713, 515, 318, 135]}, "seebeck_coefficient_with_scattering_by_density_of_states_microvolt_per_K": {"300 K": [514, 318, 134, 8], "600 K": [599, 401, 207, 40], "900 K": [652, 454, 257, 78]}, "seebeck_coefficient_by_axis_microvolt_per_K": {"a": {"300 K": [571, 374, 188, 70], "600 K": [678, 480, 287, 129], "900 K": [739, 541, 345, 164]}, "b": {"300 K": [562, 365, 178, 41], "600 K": [645, 447, 252, 74], "900 K": [688, 490, 292, 102]}, "c": {"300 K": [571, 374, 187, null], "600 K": [662, 464, 269, 97], "900 K": [709, 511, 314, 127]}}, "conductivity_over_relaxation_time_1e18_per_ohm_m_s": {"300 K": [0.014, 0.14, 1.4, 10], "600 K": [0.012, 0.12, 1.1, 8.5], "900 K": [0.009, 0.09, 0.88, 7.1]}, "conductivity_over_relaxation_time_by_axis_1e18_per_ohm_m_s": {"a": {"300 K": [0.013, 0.13, 1.3, 10], "600 K": [0.011, 0.11, 1.1, 9.6], "900 K": [0.0098, 0.098, 0.96, 8.6]}, "b": {"300 K": [0.017, 0.17, 1.6, 10], "600 K": [0.013, 0.13, 1.2, 8.1], "900 K": [0.009, 0.09, 0.87, 6.2]}, "c": {"300 K": [0.013, 0.13, 1.3, null], "600 K": [0.011, 0.11, 1.0, 8.0], "900 K": [0.0083, 0.083, 0.81, 6.4]}}, "fermi_level_below_the_valence_band_top_eV": {"300 K": [-0.11, -0.05, 0.02, 0.16], "600 K": [-0.28, -0.16, -0.03, 0.14], "900 K": [-0.47, -0.29, -0.11, 0.1]}, "conductivity_mass_in_electron_masses": {"300 K": [2.0, 2.0, 2.0, 2.8], "600 K": [2.4, 2.4, 2.5, 3.3], "900 K": [3.1, 3.1, 3.2, 4.0]}, "seebeck_mass_in_electron_masses": {"300 K": [1.8, 1.8, 1.8, 1.9], "600 K": [1.8, 1.8, 1.8, 1.8], "900 K": [1.8, 1.8, 1.8, 1.8]}, "highest_power_factor_over_relaxation_time_1e10_W_per_m_K2_s": {"300 K": 4.9, "600 K": 11, "900 K": 14}, "doping_at_that_power_factor_per_cm3": {"300 K": 2e+20, "600 K": 4e+20, "900 K": 6e+20}, "seebeck_coefficient_at_that_power_factor_microvolt_per_K": {"300 K": 146, "600 K": 162, "900 K": 178}, "gap_of_these_bands_eV": 3.17}, "structure": {"cell": {"a": 5.574, "b": 7.226, "c": 10.799}, "sites": [["K", "4a", -0.0007, 0.1367, 0.2372], ["K", "4a", 0.0068, 0.1129, 0.9176], ["Sn", "4a", 0.0092, 0.608, 0.94], ["O", "4a", 0.0132, 0.4091, 0.0694], ["O", "4a", 0.1308, 0.3159, 0.4487]], "relaxed_in": "r²SCAN", "starting_structure": "a calculated one from the Materials Cloud three-dimensional crystals database, as copied in the data set Massive Atomic Diversity"}, "ground_state": {"method": "r²SCAN", "program": "dft", "energy_above_hull_meV_per_atom": 0, "magnetic_order": "none"}, "notes_on_the_results": {"notes": ["The bands are r²SCAN's, corrected by a fit to HSE06's own levels at 36 k-points. Near the edges the fit misses a point that is left out of it by about 2 meV, on average.", "The bands have a gap of 3.17 eV, against a gap of 2.67 eV in r²SCAN with spin–orbit coupling.", "Within 0.3 eV of their top, the valence bands have maxima at Γ (one valley), at the zone-boundary point k = (0, 0, 0.5) (one valley, in one spin–orbit branch, 0.14 eV lower) and at the zone-boundary point k = (0, 0.5, 0) (one valley, in one spin–orbit branch, 0.24 eV lower). Here k is in the reciprocal axes of the conventional cell. Valleys with a barrier of under 15 meV between them count as one. Where the coupling parts the spins, a valley that is named for a point may lie beside it. Where two bands cross, the interpolation can make the crossing look like a valley.", "The sums count the calculated bands' states within 1.2 eV of the band edges, with BoltzTraP2's limit on the Fermi function's argument (fd._FD_XMAX) set to 60. For the second set, our script finds the mean squared velocity at each energy in bins of 0.005 meV, on up to eight randomly shifted k-meshes.", "BoltzTraP2 interpolated the bands from 250 k-points that symmetry leaves distinct, and misses further points near the edges by about 1 meV. The crystal's lattice planes lie up to 10.8 Å apart, so each k-point near a band edge was put on a line of 12 across the zone, at right angles to those planes. As a check, the sums were repeated with lines of half as many, and with a Fourier series that is smoother from one line to the next, each time with other random shifts. That changes the given tables of Seebeck coefficients and conductivities by 5% or less, with a coefficient's size taken as at least 86 μV/K and at most 500. Any that it changes by over 5%, or doesn't give, is null, as is an axis's coefficient wherever its conductivity is. So is any mass or power factor that rests on one, or itself changes by over 10%, or whose best doping isn't settled."]}, "run_times": {"this_property": ["r²SCAN+SOC single point with band energies, 5 runs (20 atoms, 24 k-points): from 23 s (bands at 8 k-points) to 93 s (bands at 64 k-points) on 16 vCPUs, summing to 4.3 min.", "Gaussian-process model of a hybrid's correction to the bands, 3 runs: 1 to 2 s each on 4 vCPUs (AMD EPYC), summing to 5 s.", "HSE06+SOC single point with band energies, 4 runs (20 atoms, 12 k-points, light settings): from 93 s (bands at 6 k-points) to 2.8 min (bands at 9 k-points) on 32 vCPUs, summing to 8.8 min.", "r²SCAN+SOC single point with band energies, 2 runs (20 atoms, 24 k-points): 2.6 min (bands at 83 k-points) and 3.2 min (bands at 82 k-points) on 16 vCPUs (Intel Xeon).", "BoltzTraP2, band interpolation and Boltzmann transport, 3 runs (20 atoms, 20 bands): from 24 s (145 irreducible k-points) to 30 s (250 irreducible k-points) on 4 vCPUs (Intel Xeon), summing to 82 s.", "BoltzTraP2, band interpolation and search for valleys (20 atoms, 20 bands, 91 irreducible k-points): 3 s on 4 vCPUs (Intel Xeon).", "Together these used 7.5 vCPU-hours."]}}